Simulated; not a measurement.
{"formula": "LaMg2Ir2", "space_group": "I4/mmm", "property": "optical response and colour of a metal", "method": {"name": "r²SCAN", "program": "dft", "known_error": "In our tests on 21 metals, its reflectance near 633 nm missed the measured one by 4 percentage points in the median, but by 19 to 28 in copper, TiN and AuAl₂, and in an earlier test by 38 in VN."}, "notes": ["The spectrum is that of independent particles, without local fields or spin–orbit coupling. The free electrons' damping isn't calculated, but taken as 0.1 eV. The transitions between bands are smeared by 0.1 eV, and their lifetimes, which would smooth peaks and dips, are left out.", "A reflectance is a flat surface's at normal incidence, and the colour is that of its mirror reflection in daylight. They and ε are means over polarisations. The film is free-standing and has that mean ε, and the sunlight is AM1.5G. The sphere is far smaller than the wavelength, and a value for a range is a mean over photon energy.", "r²SCAN misplaces the f levels of La, so the transitions from or to them are unreliable.", "The lowest plasmon is taken as the first energy at which ε₁ rises through zero with an ε₂ under 2, or under 5 if that zero is sharp. The strongest peak of energy loss can lie far higher. Over 8 eV ε₁ often grazes zero, so the plasmon can be many eV wide, and another zero could have counted. Its energy hasn't been tested against measurement."], "structure": {"cell": {"a": 4.203, "c": 11.716}, "sites": [["La", "2a", 0, 0, 0], ["Mg", "4d", 0, 0.5, 0.25], ["Ir", "4e", 0, 0, 0.3942]], "relaxed_in": "r²SCAN", "starting_structure": "a calculated one from the Alexandria database"}, "values": {"unscreened_plasma_energy_of_free_electrons_eV": 3.92, "least_unscreened_plasma_energy_over_polarisations_eV": 2.77, "polarisation_of_plasmon_and_onset": "along c", "lowest_plasmon_eV": 10.02, "interband_onset_eV": null, "reflectance_percent": {"450 nm": 59, "550 nm": 58, "633 nm": 55, "650 nm": 56}, "permittivity_at_633_nm": {"ε1": 5.4, "ε2": 26}, "interband_ε2": {"0.5 eV": 17, "0.75 eV": 23, "1 eV": 21, "1.25 eV": 23, "1.5 eV": 25, "2 eV": 26, "3 eV": 17, "5 eV": 5.6}, "colour_CIELAB": {"L*": 80, "a*": 0, "b*": -1, "C*": 1}, "sunlight_absorbed_by_an_opaque_piece_percent": 43, "daylight_through_a_10_nm_film_percent": 17, "width_of_hyperbolic_range_eV": 0.0, "absorption_of_a_small_sphere_in_water_um2_per_um3": {"400 to 700 nm": 11, "700 to 1350 nm": 3.7}, "mean_interband_ε2_from_800_to_2500_nm": 22}, "ground_state": {"method": "r²SCAN", "program": "dft", "energy_above_hull_meV_per_atom": 49, "magnetic_order": "none"}, "notes_on_the_results": {"notes": ["The free electrons' plasma energy is 3.92 eV (2.8 across c and 5.5 along c). The plasmon is given for light polarised along c, where the crystal conducts best. That polarisation's ε₁ first rises through zero at 1.55 eV, but with an ε₂ of 24 that is too damped to count as a plasmon. The lowest zero that is sharp, or has little loss, is the plasmon at 10.02 eV.", "Up to 8 eV, the mean ε₂ of the transitions between bands has a local peak of 30 at 1.7 eV. For light polarised along c, the ε₂ of the transitions between bands is already over 1 at 0.3 eV, the lowest energy that is looked at, so no onset is given. A clear window, in which it stays under 1 just above the plasmon, is looked for only where the plasmon lies under 5 eV.", "At 633 nm, by axis, ε is 9.1 + 26i across c and −2.0 + 25i along c. Depending on the polarisation, it reflects 54% across c and 58% along c, a contrast of 4 points.", "The absorption of a small sphere of it in water has no strong, clear peak between 0.5 and 5 eV, but rises to 95 μm² per μm³ by 5 eV. The sphere's plasmon needs ε₁ near −3.5 and a small ε₂.", "From 0.46 eV to 1.55 eV, ε₁ is negative for one polarisation and positive for another, and that is the widest of several such stretches. But to count as hyperbolic it has to be larger in size than ε₂ in both, and no such range is 0.05 eV wide. Within that stretch it comes nearest at 0.66 eV, where ε is 14 + 19i across c and −32 + 42i along c.", "The remaining notes are on the crystal's structure and ground state.", "Spin–orbit coupling takes the ground state's density of states at the Fermi level from 0.40 to 0.49 per eV per atom."]}, "run_times": {"this_property": ["r²SCAN single point with independent-particle optics (5 atoms, 576 k-points, 86 bands, k·p interpolation between the k-points): 48 s on 4 vCPUs (AMD EPYC)."]}}